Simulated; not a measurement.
{"formula": "YScSe3", "space_group": "R3c", "property": "relaxed structure and formation energy", "method": {"name": "r²SCAN+rVV10", "program": "dft"}, "notes": ["A learned potential took the relaxation's first steps, and DFT finished it. No distortion of lower symmetry was looked for, except any that an order of spins or orbitals brings, so the crystal may be unstable against one.", "The hull is built from a list of measured and predicted phases of these elements, in the same method. Most of those were relaxed by a learned potential and then loosely by DFT, which in a few left the potential's cell as it was.", "In our tests the cohesive energies of 22 transition metals missed by 0.4 eV per atom on average, and a compound carries its elements' errors in proportion.", "The formation energy is relative to hcp Y (ferromagnetic in r²SCAN+rVV10, unlike the real metal; the moments lower that metal by about 40 meV per Y atom), hcp Sc (ferromagnetic in r²SCAN+rVV10, unlike the real metal; the moments lower that metal by about 40 meV per Sc atom) and trigonal Se.", "Our list of phases has no other structure of this formula, so none was compared.", "The gap in r²SCAN+rVV10 is typically 20 to 30% too narrow, by our tests."], "structure": {"cell": {"a": 6.95, "c": 18.722}, "sites": [["Y", "6a", 0, 0, 0], ["Sc", "6a", 0, 0, 0.195], ["Se", "18b", 0.04, 0.3459, 0.2698]], "relaxed_in": "r²SCAN+rVV10", "before_relaxation": {"source": "a calculated one from the Alexandria database", "space_group": "R3c", "cell": {"a": 7.005, "c": 18.871}, "sites": [["Y", "6a", 0, 0, 0], ["Sc", "6a", 0, 0, 0.194], ["Se", "18b", 0.0404, 0.346, 0.2695]]}}, "values": {"formation_energy_eV_per_atom": -2.038, "energy_above_hull_meV_per_atom": 46, "cohesive_energy_eV_per_atom": 5.37, "band_gap_eV": 1.85, "gap_is_direct": false, "least_direct_gap_eV": 1.91, "density_g_per_cm3": 4.72, "volume_Å3_per_atom": 26.11, "magnetic_order": "none", "dimensions_of_bonding": 3, "is_polar": true, "nearest_neighbours_Å": {"Sc–Se": 2.67, "Y–Se": 2.82}, "neighbours": {"Y": "6 Se (3 at 2.82 and 3 at 2.88 Å) [YSe₆ octahedron, angles 80 to 103°]", "Sc": "6 Se (3 at 2.67 and 3 at 2.75 Å) [ScSe₆ octahedron, angles 85 to 95°]", "Se": "2 Sc at 2.67 and 2.75 Å and 2 Y at 2.82 and 2.88 Å"}, "shortest_distances_of_other_pairs_Å": {"Y–Sc": 3.65}, "lowest_mixture_of_other_formulas": [{"formula": "Sc2Se3", "space_group": "Fddd", "share_of_atoms": 0.5, "formation_energy_eV_per_atom": -1.976, "structure_is_from": "the Materials Project"}, {"formula": "Y2Se3", "space_group": "Fddd", "share_of_atoms": 0.5, "formation_energy_eV_per_atom": -2.192, "structure_is_from": "the Materials Project"}], "energy_above_that_mixture_meV_per_atom": 46}, "notes_on_the_results": {"notes": ["Through its 6 Se, Y shares a face with 1 Sc, edges with 3 Sc, and corners with 6 Y (Y–Se–Y 126°) and 3 Sc. Through its 6 Se, Sc shares a face with 1 Y, edges with 3 Y, and corners with 3 Y and 6 Sc (Sc–Se–Sc 139°).", "No moments survive from a start with parallel spins.", "The band gap is indirect, from Γ to a point near k = (0.3, 0.3, 0). The least direct gap lies at Γ. Here k is in the reciprocal axes of the conventional cell."], "on_the_method": {"known_error": "On compounds with a large volume per atom in our tests, it missed measured formation enthalpies by 0.06 eV per atom and volumes by 1.7% on average. Its competing phases and elements may have used any of our builds. Put on one zero, their energies agreed within 0.13 meV per atom in nine of ten, but about one magnetic run in fifty ended in another state."}}, "run_times": {"relaxation_and_ground_state": ["The learned potential PET-MAD, first guess at the structure, which DFT may not use (10 atoms): 15 s on 4 vCPUs (AMD EPYC).", "r²SCAN+rVV10 single point, 2 runs (10 atoms): 24 s (162 k-points) and 26 s (50 k-points, spin-polarised) on 4 vCPUs (Intel Xeon).", "r²SCAN+rVV10 relaxation (10 atoms, 50 k-points, 5 steps): 22 s on 4 vCPUs (Intel Xeon).", "r²SCAN+rVV10 single point with band energies, 2 runs (10 atoms, 50 k-points): 19 s (bands at 11 k-points) and 20 s (bands at 33 k-points) on 4 vCPUs (Intel Xeon).", "Together these used 8.4 vCPU-minutes."]}}